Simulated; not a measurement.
{"formula": "Mn3W(PO4)6", "space_group": "R3", "property": "orbital make-up of the electronic states", "method": {"name": "r²SCAN+U (U = 1.7 eV on Mn and 3 eV on W), with Löwdin's projections of the states", "program": "our DFT code", "known_error": "In our tests on eleven compounds of Cr to Ni, VASP's U, which acts on other orbitals than our DFT code's, gave the d states 1 to 9 points more of the valence edge, in one made the lowest empty state another band's, and moved the d states' centre up by up to 0.4 eV and the anion's p down by up to 0.6 in the five where those were compared, while another choice of orbitals often changes a share by 10 to 60% of itself."}, "notes": ["Our DFT code projects the states on free atoms' orbitals, made orthogonal by Löwdin's method, and our own script averages over energy, so counts and shares are approximate.", "A shell's centre is the mean energy of the middle 80% of its filled states, over all its element's atoms, and its marks are the means around their 10% and 90% points. Its count includes its share of the bonds, so a formally empty shell has one too.", "What a shell has below the lowest energy that is counted, as in the 2s bands of N, O and F, is left out, so its count can be short.", "Energies are from the valence-band top, and states are counted down to −12 eV. A shell may have gaps between its marks, so its centre is a mean and needn't be a level. Weight in a distant band can pull a mark far out, and the centre too.", "The U lowers the filled states of the shell that it acts on and raises the empty ones, so these figures depend on its size.", "The shares of the highest filled and the lowest empty state are means over any states that are degenerate with them. Those within 0.3 eV can differ, since a flatter band nearby can outweigh that state.", "The rest of the states lies in shells that aren't named, such as most elements' outer s, or in no orbital, as between the atoms. Most metals' empty p shells aren't projected on, so their neighbours' counts and shares take in part of that weight.", "These states are calculated without spin–orbit coupling, which would split W 5d.", "The remaining notes are on the crystal's structure and ground state.", "In our tests on oxides, the gap in r²SCAN with a U missed measured ones by 0.5 eV on average, and was about as often too wide as too narrow.", "r²SCAN+U can choose the wrong magnetic order, or give one to a crystal that really has none."], "values": {"filled_shells": {"Mn 3d": {"electrons_per_atom": 4.7, "centre_eV": -4.15, "lower_mark_eV": -6.5, "upper_mark_eV": -1.1}, "W 5d": {"electrons_per_atom": 3.0, "centre_eV": -5.57, "lower_mark_eV": -9.3, "upper_mark_eV": -2.2}, "P 3p": {"electrons_per_atom": 1.0, "centre_eV": -5.17, "lower_mark_eV": -7.2, "upper_mark_eV": -2.0}, "O 2p": {"electrons_per_atom": 5.0, "centre_eV": -3.0, "lower_mark_eV": -6.9, "upper_mark_eV": -0.5}}, "shares_within_0.3_eV_of_the_valence_band_top_percent": {"O 2p": 95, "Mn 3d": 3, "the rest": 2}, "shares_within_0.3_eV_of_the_conduction_band_bottom_percent": {"Mn 3d": 53, "O 2p": 30, "W 5d": 4, "P 3p": 2, "the rest": 11}, "shares_of_the_highest_filled_state_percent": {"O 2p": 96, "Mn 3d": 3, "the rest": 1}, "shares_of_the_lowest_empty_state_percent": {"Mn 3d": 55, "O 2p": 29, "P 3p": 2, "W 5d": 2, "the rest": 12}, "other_spins_edge_below_the_valence_band_top_eV": 0.02, "other_spins_edge_above_the_conduction_band_bottom_eV": 0.17, "top_and_bottom_have_opposite_spins": false}, "structure": {"cell": {"a": 8.169, "c": 21.619}, "sites": [["Mn", "3a", 0, 0, 0], ["Mn", "3a", 0, 0, 0.2124], ["Mn", "3a", 0, 0, 0.5078], ["W", "3a", 0, 0, 0.7193], ["P", "9b", 0.0037, 0.291, 0.6057], ["P", "9b", 0.0099, 0.7302, 0.1107], ["O", "9b", 0.0125, 0.817, 0.0485], ["O", "9b", 0.0267, 0.1933, 0.947], ["O", "9b", 0.0845, 0.2202, 0.2617], ["O", "9b", 0.0854, 0.218, 0.556], ["O", "9b", 0.1468, 0.4766, 0.3342], ["O", "9b", 0.1527, 0.6815, 0.436], ["O", "9b", 0.1999, 0.7469, 0.8292], ["O", "9b", 0.2034, 0.7558, 0.1234]], "relaxed_in": "r²SCAN+U (U = 1.7 eV on Mn and 3 eV on W)", "starting_structure": "a calculated one from the Alexandria database"}, "ground_state": {"method": "r²SCAN+U", "program": "our DFT code", "energy_above_hull_meV_per_atom": 10, "magnetic_order": "ferrimagnetic"}, "run_times": {"this_property": ["Our DFT code, r²SCAN+U single point with density of states (34 atoms, 4×4×4 k-mesh, 9×9×9 k-mesh for the density of states, spin-polarised): 4.8 min on 16 vCPUs (AMD EPYC)."]}}